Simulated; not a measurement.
{"formula": "BaPt3P", "space_group": "P4/nmm", "property": "electric field gradients and quadrupole couplings", "method": {"name": "r²SCAN", "program": "dft", "known_error": "In our tests on 74 crystals, 83 quadrupole couplings of various elements lay typically 10% from the measured ones, and within 25% four times in five, though small ones can be far off."}, "notes": ["The gradients are for atoms at rest. Vzz is the tensor's principal value of largest size. A coupling is the size of eQVzz/h, for the isotope's tabulated quadrupole moment Q (Stone, IAEA, INDC(NDS)-0833, 2021). A site's number counts its element's sites in the structure's order.", "Spin–orbit coupling is left out, which can move the gradients at and beside Pt. In our tests it moved some heavy elements' by next to nothing, and Bi's in Bi₂Se₃ by over half."], "caution": "Some of these results are doubtful; see the notes after them.", "values": {"sites": {"Ba": {"Vzz_1e21_V_per_m2": -3.22, "asymmetry": 0.0, "Vzz_axis": "along c", "isotope": "137Ba", "quadrupole_coupling_size_MHz": 18.4, "highest_NQR_line_MHz": 9.19}, "Pt1": {"Vzz_1e21_V_per_m2": null}, "Pt2": {"Vzz_1e21_V_per_m2": null}, "P": {"Vzz_1e21_V_per_m2": 0.52, "asymmetry": 0.0}}}, "structure": {"origin_choice": 2, "cell": {"a": 5.979, "c": 5.451}, "sites": [["Ba", "2a", 0.75, 0.25, 0], ["Pt", "2c", 0.25, 0.25, 0.1338], ["Pt", "4e", 0, 0, 0.5], ["P", "2c", 0.25, 0.25, 0.7126]], "relaxed_in": "r²SCAN", "starting_structure": "a calculated one, made by putting other elements into a structure from the Materials Project or the Crystallography Open Database and relaxing it with the learned potential PET-OMat"}, "ground_state": {"method": "r²SCAN", "program": "dft", "energy_above_hull_meV_per_atom": 35, "magnetic_order": "none"}, "notes_on_the_results": {"notes": ["In 10²¹ V/m², Vzz comes out as −21.6 (asymmetry 0.00) at Pt1 and −10.5 (asymmetry 0.85) at Pt2. That isn't given as a value, since it's what is left of large parts that cancel, on which our codes have disagreed.", "At P, a coarser mesh of k-points may change the gradient by up to a quarter, or by 0.04 × 10²¹ V/m² where it is small.", "Where the asymmetry is near 1, Vzz's sign and axis say little."]}, "run_times": {"this_property": ["r²SCAN single point with electric field gradients (10 atoms, 1,960 k-points): 16 s on 16 vCPUs (AMD EPYC).", "r²SCAN single point with electric field gradients (10 atoms, 972 k-points): 28 s on 4 vCPUs (AMD EPYC).", "Together these used 6.1 vCPU-minutes."]}}